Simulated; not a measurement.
{"formula": "BaY(BO3)2", "space_group": "C2/c", "property": "orbital make-up of the electronic states", "method": {"name": "r²SCAN, with Löwdin's projections of the states", "program": "our DFT code", "known_error": "In our tests on 61 crystals, our DFT code and VASP agreed within 0.05 eV on a centre and 1 point on a share nine times in ten, but another choice of orbitals often changes a share by 10 to 60% of itself, and typically moves a centre by 0.1 eV, or by 0.3 for an early metal's d and 0.7 for a metal's p."}, "notes": ["Our DFT code projects the states on free atoms' orbitals, made orthogonal by Löwdin's method, and our own script averages over energy, so counts and shares are approximate.", "A shell's centre is the mean energy of the middle 80% of its filled states, over all its element's atoms, and its marks are the means around their 10% and 90% points. Its count includes its share of the bonds, so a formally empty shell has one too.", "What a shell has below the lowest energy that is counted, as in the 2s bands of N, O and F, is left out, so its count can be short.", "Energies are from the Fermi level, and states are counted down to −12 eV, or −17 for Ba 5p. A shell may have gaps between its marks, so its centre is a mean and needn't be a level. Weight in a distant band can pull a mark far out, and the centre too.", "Densities of states are of both spins, and are converged to about 5%, except beside narrow peaks and in dips. Those at the Fermi level are averaged over about 0.1 eV, so beside a steep edge they take in its tail.", "The rest of the states lies in shells that aren't named, such as most elements' outer s, or in no orbital, as between the atoms. Most metals' empty p shells aren't projected on, so their neighbours' counts and shares take in part of that weight.", "The empty d shell of Ba is projected on for the shares, and not for the counts.", "The d shells of Ba and Y are wide enough to take in part of the neighbours' states, so their weight in the filled states and at the Fermi level can be too high.", "These states are calculated without spin–orbit coupling, which would split Ba 5p.", "The remaining notes are on the crystal's structure and ground state.", "r²SCAN can give a metal moments that are too large, or that the real one lacks, and can choose the wrong order."], "caution": "The crystal's structure or ground state is in some doubt; see the notes after the results.", "structure": {"cell": {"a": 8.376, "b": 9.908, "c": 6.867, "beta": 110.09}, "sites": [["Ba", "4e", 0, 0.1378, 0.25], ["Y", "4e", 0, 0.5888, 0.25], ["B", "8f", 0.2397, 0.3765, 0.2538], ["O", "8f", 0.0835, 0.3839, 0.0989], ["O", "8f", 0.1722, 0.2415, 0.708], ["O", "8f", 0.2101, 0.0134, 0.6209]], "relaxed_in": "r²SCAN", "starting_structure": "a calculated one from the Alexandria database"}, "values": {"filled_shells": {"Ba 5p": {"electrons_per_atom": 5.9, "centre_eV": -10.21, "lower_mark_eV": -10.3, "upper_mark_eV": -9.0}, "Y 4d": {"electrons_per_atom": 1.1, "centre_eV": -3.16, "lower_mark_eV": -5.5, "upper_mark_eV": -1.0}, "B 2p": {"electrons_per_atom": 1.0, "centre_eV": -4.01, "lower_mark_eV": -5.2, "upper_mark_eV": -3.0}, "O 2p": {"electrons_per_atom": 4.9, "centre_eV": -2.44, "lower_mark_eV": -5.2, "upper_mark_eV": -0.7}}, "states_at_the_fermi_level_per_eV_per_atom": 0.25, "mean_states_per_eV_per_atom_in_ranges_from_the_fermi_level": {"−1.5 to 0 eV": 0.83, "−0.3 to 0 eV": 0.35, "0 to 0.3 eV": 0.19, "0 to 1.5 eV": 0.067}, "shares_at_the_fermi_level_percent": {"O 2p": 94, "Y 4d": 2, "Ba 5d": 2, "the rest": 2}, "states_at_the_fermi_level_per_eV_per_atom_of_its_element": {"Ba 5d": 0.037, "Y 4d": 0.059, "B 2p": 0.004, "O 2p": 0.39}}, "ground_state": {"method": "r²SCAN", "program": "our DFT code", "energy_above_hull_meV_per_atom": 103, "magnetic_order": "ferromagnetic", "kind_of_order_is_decided_in_this_method": false}, "notes_on_the_results": {"notes": ["Within 1.5 eV of the Fermi level the density of states, per eV and atom and averaged over about 0.1 eV, is highest (1.30) at −1.00 eV. It stays above half of that from −2.08 to −0.58 eV, which reaches beyond those 1.5 eV. Within 1.5 eV of the Fermi level it is lowest (0.000) at the upper end of that range.", "The remaining notes are on the crystal's structure and ground state.", "The magnetic order is undecided, since a rougher run with opposed spins, which are slight within the atomic spheres, ended near or below parallel spins and wasn't followed up.", "The crystal's carriers and moments are those of holes in its anions' p bands. A functional without exact exchange spreads such holes too far, and so can a hybrid on the same symmetric structure. A real crystal would probably trap them, on single anions or in bonds between two, and not be a magnetic metal."]}, "run_times": {"this_property": ["Our DFT code, r²SCAN single point with density of states, 2 runs (20 atoms, 6×6×6 k-mesh, 1,210-point k-mesh for the density of states, spin-polarised): 98 s to 2.1 min each on 16 vCPUs (AMD EPYC).", "Of these, the runs added for the analysis of the shells (methods run: r²SCAN) used 34 vCPU-minutes.", "Of these, the runs added for the analysis of the Fermi level (methods run: r²SCAN) used 26 vCPU-minutes.", "A calculation may also rest on runs that weren't added for it."]}}